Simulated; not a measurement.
{"material": "amorphous In₅₃Zn₂₈Ga₁₉ oxide", "family": "amorphous oxide semiconductors", "design": {"base": "In", "second": "Zn", "second_percent": 28, "third": "Ga", "third_percent": 19, "fourth": null, "fourth_percent": 0}, "nominal_atomic_percent": {"Ga": 8.05, "In": 22.46, "O": 57.63, "Zn": 11.86}, "method": "One cell of this glass, which learned potentials quenched from the melt and DFT then relaxed. One cell's values scatter about the glass's. Springs kept the hot anions from pairing. So fast a quench leaves more disorder than a real glass has, and the composition may really crystallise or unmix. VASP then calculated the cells in r²SCAN+rVV10 at one k-point, without spin. A cell counts as relaxed if no force is over 0.15 eV/Å. A learned potential proposes how the ions follow a strain or a field, and directions in which it slides are pinned. That can leave one cell's modulus a fifth too high. The moduli are Voigt's averages, an upper bound. Neighbours are counted within 1.32 times the cation's usual distance to its three nearest anions, and their means are over the cations. The mean bond length averages each kind of bond's median. The formation energy is from the elements' crystals and molecules, whose runs had their own cutoff and k-meshes, with no correction. The electrons' responses are plain r²SCAN's. ε∞ is from our DFT code, by perturbation theory on a 3×3×3 mesh, with the cells as VASP had relaxed them. The ions' part of κ is VASP's, with Born charges from a finite field at one k-point. The spectrum is VASP's, of independent electrons on a 3×3×3 mesh, with the empty bands raised by HSE06's shift. Tauc's line is fitted where α is 30,000 to 200,000 per cm, and no gap is given where it ends well below the cells' lowest transitions. The index is at 633 nm, from our DFT code's ε∞, with that spectrum's dispersion.", "check_against_measurements": {"summary": "Against measurements on dense films and bulk glasses of oxides and oxynitrides, this method's mean error, and its root-mean-square error in a change, were: density 1% low and 5% (45 cases); Young's modulus 18% low and 21% (29 cases); index 1% high and 3% (34 cases); dielectric constant κ 3% low and 37% (76 cases); Tauc gap 13% low and 23% (31 cases, and 1 with no value). Over amorphous materials of all sorts, they were 1% high and 2% for 50 bond lengths, and 1% high and 13% for 53 coordination numbers. No formation energy or thermal conductivity was compared. Those cases had ε∞ from VASP's finite field at one k-point, so the index and κ with our DFT code's ε∞ haven't been compared with measurements.", "properties": {"density": {"bar": "met", "least_change_taken_as_resolved": "12%"}, "Young's modulus": {"bar": "missed, with an error in a change of 21% (23% among films), against a bar of 11% and 64% for predicting no change", "least_change_taken_as_resolved": "26%"}, "refractive index": {"bar": "missed, with an error in a change of 4.1% among films, against a bar of 3.5% and 19% for predicting no change", "least_change_taken_as_resolved": "7%"}, "dielectric constant κ": {"bar": "missed, with an error in a change of 37% (45% among films), against a bar of 15% and 90% for predicting no change", "least_change_taken_as_resolved": "57%"}, "mean bond length": {"bar": "missed, with an error in a change of 2.7% among films, against a bar of 2% and 22% for predicting no change", "least_change_taken_as_resolved": "4%"}, "mean coordination number": {"bar": "missed, with an error in a change of 13% (15% among films), against a bar of 10% and 69% for predicting no change", "least_change_taken_as_resolved": "17%"}}}, "atoms_in_the_cell": {"Ga": 8, "In": 22, "O": 57, "Zn": 12}, "density_g_per_cm3": 6.063, "youngs_modulus_gpa": 90.254, "mean_coordination": 4.833, "mean_bond_length_angstrom": 2.067, "formation_energy_ev_per_atom": -1.745, "static_dielectric_constant": 13.33, "refractive_index": 2.108, "bulk_modulus_gpa": 85.64, "shear_modulus_gpa": 34.075, "electronic_dielectric_constant": 4.189, "hse06_gap_between_levels_at_gamma_ev": 2.43, "failures": [], "structure_from_the_learned_potential": {"cubic_cell_side_angstrom": 10.983, "positions_angstrom": {"Ga": [[8.421, 6.045, 3.286], [7.374, 0.728, 0.318], [8.862, 9.106, 0.158], [4.725, 8.704, 6.071], [5.631, 1.771, 9.104], [10.766, 0.195, 9.259], [9.738, 2.836, 10.666], [9.682, 3.038, 7.553]], "In": [[6.85, 9.585, 8.453], [2.955, 0.31, 9.417], [0.691, 7.571, 3.427], [1.433, 2.144, 1.509], [3.061, 5.852, 5.89], [10.838, 5.934, 6.249], [2.113, 10.065, 6.43], [7.123, 4.057, 0.833], [7.593, 6.838, 6.11], [6.218, 7.209, 0.456], [10.439, 5.567, 1.013], [1.477, 2.349, 5.457], [8.481, 0.888, 5.859], [2.733, 7.834, 0.986], [9.801, 3.444, 4.0], [4.779, 0.912, 6.315], [6.431, 4.154, 6.785], [10.05, 9.312, 6.554], [1.227, 5.62, 9.093], [5.355, 6.41, 3.557], [6.416, 1.424, 3.446], [3.631, 4.63, 10.911]], "O": [[1.208, 5.966, 4.627], [5.154, 2.678, 7.549], [4.151, 1.825, 10.227], [5.419, 0.11, 8.303], [2.92, 6.582, 10.254], [2.306, 3.892, 6.363], [9.275, 5.28, 4.919], [5.594, 7.986, 9.516], [10.65, 6.424, 10.132], [4.418, 1.868, 4.345], [7.565, 10.198, 10.297], [8.579, 10.489, 7.499], [6.398, 8.459, 6.754], [7.406, 5.704, 7.968], [6.881, 2.227, 10.289], [2.864, 0.923, 7.381], [6.554, 0.48, 5.285], [0.444, 10.383, 7.725], [9.768, 7.207, 2.604], [2.997, 3.672, 1.622], [3.475, 8.842, 7.44], [9.079, 4.511, 2.317], [6.518, 5.282, 5.077], [10.381, 2.316, 5.945], [4.027, 10.198, 5.207], [8.185, 7.44, 10.801], [0.245, 0.507, 2.223], [1.71, 0.462, 4.811], [0.217, 3.543, 0.533], [1.552, 9.047, 2.217], [7.471, 7.539, 4.105], [10.406, 9.811, 10.468], [8.65, 9.898, 1.825], [6.157, 0.36, 1.657], [1.178, 0.813, 10.417], [4.57, 5.309, 7.417], [0.74, 8.899, 5.161], [7.964, 2.716, 6.963], [9.458, 7.398, 6.882], [8.737, 4.406, 10.554], [4.19, 7.385, 4.984], [9.443, 10.244, 4.679], [8.512, 1.806, 3.794], [6.865, 5.868, 2.106], [10.349, 4.687, 7.92], [5.837, 2.999, 2.085], [5.63, 5.195, 10.606], [3.752, 5.049, 3.924], [8.848, 1.712, 0.847], [0.875, 3.179, 3.527], [4.632, 7.466, 1.772], [1.577, 6.549, 7.3], [1.379, 6.238, 1.801], [9.971, 1.913, 9.046], [3.033, 0.806, 1.893], [2.821, 9.454, 10.454], [2.405, 3.949, 9.414]], "Zn": [[3.341, 0.223, 3.648], [0.948, 10.243, 0.756], [8.952, 5.926, 9.233], [4.629, 1.442, 1.073], [5.644, 6.192, 8.75], [9.346, 0.659, 2.391], [3.444, 3.614, 7.873], [0.345, 10.46, 3.862], [1.952, 4.84, 3.068], [3.608, 8.164, 9.194], [4.261, 3.401, 3.184], [8.54, 8.949, 3.43]]}}, "structure_relaxed_by_dft": {"cubic_cell_side_angstrom": 10.939, "positions_angstrom": {"Ga": [[8.376, 6.024, 3.272], [7.364, 0.71, 0.348], [8.856, 9.068, 0.16], [4.722, 8.671, 6.049], [5.631, 1.777, 9.072], [10.744, 0.197, 9.237], [9.711, 2.847, 10.622], [9.648, 3.034, 7.53]], "In": [[6.801, 9.534, 8.436], [2.994, 0.297, 9.359], [0.675, 7.52, 3.423], [1.426, 2.131, 1.469], [3.041, 5.821, 5.86], [10.81, 5.944, 6.256], [2.09, 9.999, 6.393], [7.104, 4.019, 0.834], [7.58, 6.794, 6.079], [6.193, 7.164, 0.445], [10.373, 5.573, 0.985], [1.507, 2.301, 5.431], [8.45, 0.892, 5.837], [2.726, 7.791, 1.007], [9.785, 3.45, 4.017], [4.735, 0.902, 6.284], [6.39, 4.13, 6.727], [9.989, 9.279, 6.534], [1.22, 5.602, 9.079], [5.334, 6.406, 3.536], [6.374, 1.396, 3.443], [3.638, 4.547, 10.837]], "O": [[1.178, 5.908, 4.612], [5.136, 2.651, 7.502], [4.132, 1.879, 10.18], [5.339, 0.095, 8.32], [2.921, 6.531, 10.24], [2.283, 3.877, 6.323], [9.231, 5.302, 4.929], [5.566, 7.953, 9.483], [10.623, 6.474, 10.089], [4.362, 1.848, 4.326], [7.573, 10.169, 10.236], [8.523, 10.456, 7.471], [6.393, 8.416, 6.73], [7.371, 5.665, 7.918], [6.877, 2.226, 10.265], [2.82, 0.943, 7.323], [6.518, 0.467, 5.284], [0.444, 10.333, 7.694], [9.704, 7.225, 2.584], [2.996, 3.625, 1.606], [3.482, 8.847, 7.437], [9.074, 4.498, 2.329], [6.494, 5.239, 5.008], [10.358, 2.307, 5.923], [4.006, 10.148, 5.167], [8.161, 7.402, 10.747], [0.245, 0.502, 2.18], [1.683, 0.415, 4.771], [0.242, 3.57, 0.509], [1.579, 9.021, 2.278], [7.405, 7.524, 4.085], [10.421, 9.762, 10.45], [8.583, 9.905, 1.804], [6.105, 0.339, 1.656], [1.221, 0.848, 10.356], [4.552, 5.274, 7.365], [0.712, 8.806, 5.171], [7.927, 2.71, 6.937], [9.407, 7.373, 6.925], [8.717, 4.431, 10.521], [4.157, 7.36, 4.965], [9.408, 10.207, 4.642], [8.457, 1.83, 3.807], [6.838, 5.833, 2.079], [10.322, 4.683, 7.908], [5.813, 2.975, 2.091], [5.618, 5.151, 10.551], [3.725, 5.055, 3.883], [8.804, 1.761, 0.882], [0.882, 3.134, 3.502], [4.628, 7.46, 1.775], [1.601, 6.555, 7.294], [1.359, 6.224, 1.793], [9.924, 1.9, 9.016], [3.005, 0.754, 1.839], [2.798, 9.413, 10.442], [2.37, 3.916, 9.362]], "Zn": [[3.303, 0.177, 3.594], [1.043, 10.207, 0.745], [8.914, 5.959, 9.18], [4.598, 1.464, 1.072], [5.613, 6.163, 8.701], [9.319, 0.69, 2.42], [3.409, 3.563, 7.829], [0.349, 10.371, 3.798], [1.931, 4.797, 3.032], [3.565, 8.092, 9.161], [4.241, 3.397, 3.191], [8.488, 8.921, 3.397]]}}, "run_times": ["r²SCAN response to a field in our DFT code, 4 runs (97 to 99 atoms): 27 to 30 s each on one H100."]}